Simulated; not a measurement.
{"formula": "CaSc4Pd5", "space_group": "P4/mmm", "property": "optical response and colour of a metal", "method": {"name": "r²SCAN", "program": "dft", "known_error": "In our tests on 21 metals, its reflectance near 633 nm missed the measured one by 4 percentage points in the median, but by 19 to 28 in copper, TiN and AuAl₂, and in an earlier test by 38 in VN."}, "notes": ["The spectrum is that of independent particles, without local fields or spin–orbit coupling. The free electrons' damping isn't calculated, but taken as 0.1 eV. The transitions between bands are smeared by 0.1 eV, and their lifetimes, which would smooth peaks and dips, are left out.", "A reflectance is a flat surface's at normal incidence, and the colour is that of its mirror reflection in daylight. They and ε are means over polarisations. The film is free-standing and has that mean ε, and the sunlight is AM1.5G. The sphere is far smaller than the wavelength, and a value for a range is a mean over photon energy.", "The lowest plasmon is taken as the first energy at which ε₁ rises through zero with an ε₂ under 2, or under 5 if that zero is sharp. The strongest peak of energy loss can lie far higher. Over 8 eV ε₁ often grazes zero, so the plasmon can be many eV wide, and another zero could have counted. Its energy hasn't been tested against measurement."], "values": {"unscreened_plasma_energy_of_free_electrons_eV": 5.19, "least_unscreened_plasma_energy_over_polarisations_eV": 3.75, "polarisation_of_plasmon_and_onset": "across c", "lowest_plasmon_eV": 10.55, "interband_onset_eV": null, "reflectance_percent": {"450 nm": 32, "550 nm": 43, "633 nm": 60, "650 nm": 65}, "permittivity_at_633_nm": {"ε1": -5.3, "ε2": 5.2}, "interband_ε2": {"0.5 eV": 74, "0.75 eV": 36, "1 eV": 24, "1.25 eV": 15, "1.5 eV": 8.6, "2 eV": 4.9, "3 eV": 4.8, "5 eV": 12}, "plasmonic_quality_−ε1/ε2_at_633_nm": 1.0, "colour_CIELAB": {"L*": 73, "a*": 7, "b*": 16, "C*": 17}, "sunlight_absorbed_by_an_opaque_piece_percent": 36, "daylight_through_a_10_nm_film_percent": 55, "width_of_hyperbolic_range_eV": 0.0, "absorption_of_a_small_sphere_in_water_um2_per_um3": {"400 to 700 nm": 34, "700 to 1350 nm": 5.1}, "mean_interband_ε2_from_800_to_2500_nm": 28}, "structure": {"cell": {"a": 3.326, "c": 16.846}, "sites": [["Ca", "1a", 0, 0, 0], ["Sc", "2g", 0, 0, 0.2096], ["Sc", "2g", 0, 0, 0.4036], ["Pd", "1d", 0.5, 0.5, 0.5], ["Pd", "2h", 0.5, 0.5, 0.1242], ["Pd", "2h", 0.5, 0.5, 0.3108]], "relaxed_in": "r²SCAN", "starting_structure": "a calculated one from the Alexandria database"}, "ground_state": {"method": "r²SCAN", "program": "dft", "energy_above_hull_meV_per_atom": 0, "magnetic_order": "none"}, "notes_on_the_results": {"notes": ["The free electrons' plasma energy is 5.19 eV (5.8 across c and 3.7 along c). The plasmon is given for light polarised across c, where the crystal conducts best. That polarisation's ε₁ first rises through zero at 2.71 eV, but with an ε₂ of 4.9 that is too damped to count as a plasmon. With such a loss a zero counts only if its width is under a fifth of its energy, and this one's width is 1.49 eV. The lowest zero that is sharp, or has little loss, is the plasmon at 10.55 eV.", "Up to 8 eV, the mean ε₂ of the transitions between bands has a local peak of 13 at 4.7 eV. For light polarised across c, the ε₂ of the transitions between bands is already over 1 at 0.3 eV, the lowest energy that is looked at, so no onset is given. A clear window, in which it stays under 1 just above the plasmon, is looked for only where the plasmon lies under 5 eV.", "At 633 nm, depending on the polarisation, it reflects 63% across c and 56% along c, a contrast of 6 points by the unrounded values.", "Between 0.5 and 5 eV, a small sphere of it in water absorbs with its most prominent peak at 2.04 eV, where its cross-section for each volume is 40 μm² per μm³ and ε is −2.8 + 5.4i for the polarisation that absorbs most. The sphere's plasmon needs ε₁ near −3.5 and a small ε₂.", "From 2.35 eV to 2.71 eV, ε₁ is negative for one polarisation and positive for another, and that is the widest of several such stretches. But to count as hyperbolic it has to be larger in size than ε₂ in both, and no such range is 0.05 eV wide. Within that stretch it comes nearest at 2.55 eV, where ε is −0.86 + 5.4i across c and 1.1 + 7.3i along c."]}, "run_times": {"this_property": ["r²SCAN single point with independent-particle optics (10 atoms, 324 k-points, 162-point k-mesh for the optics, 181 bands, k·p interpolation between the k-points): 2.1 min on 4 vCPUs (AMD EPYC)."]}}